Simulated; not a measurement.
{"formula": "LaBiSe", "space_group": "P4/nmm", "property": "electric field gradients and quadrupole couplings", "method": {"name": "r²SCAN+rVV10", "program": "dft", "known_error": "These runs use's own PAW data, which differ from the ground state's."}, "notes": ["Spin–orbit coupling is left out, which can move the gradients at and beside Bi. In our tests it moved some heavy elements' by next to nothing, and Bi's in Bi₂Se₃ by over half."], "caution": "Some of these results are doubtful; see the notes after them.", "structure": {"origin_choice": 2, "cell": {"a": 4.349, "c": 9.292}, "sites": [["La", "2c", 0.25, 0.25, 0.3039], ["Bi", "2a", 0.75, 0.25, 0], ["Se", "2c", 0.25, 0.25, 0.6303]], "relaxed_in": "r²SCAN+rVV10", "starting_structure": "a calculated one, made by putting other elements into a structure from the Materials Project or the Crystallography Open Database and relaxing it with the learned potential PET-OMat"}, "values": {"sites": {"La": {"Vzz_1e21_V_per_m2": -1.42, "asymmetry": 0.0, "isotope": "139La", "quadrupole_coupling_size_MHz": 7.09, "highest_NQR_line_MHz": 1.52}, "Bi": {"Vzz_1e21_V_per_m2": -91.8, "asymmetry": 0.0, "Vzz_axis": "along c", "isotope": "209Bi", "quadrupole_coupling_size_MHz": 936, "highest_NQR_line_MHz": 156}, "Se": {"Vzz_1e21_V_per_m2": -6.16, "asymmetry": 0.0}}}, "ground_state": {"method": "r²SCAN+rVV10", "program": "dft", "energy_above_hull_meV_per_atom": 0, "magnetic_order": "none"}, "notes_on_the_results": {"notes": ["The gradients are for atoms at rest. Vzz is the tensor's principal value of largest size. A coupling is the size of eQVzz/h, for the isotope's tabulated quadrupole moment Q (Stone, IAEA, INDC(NDS)-0833, 2021, and for Bi arXiv:2503.19488).", "By Löwdin's projections in the DFT code, Bi's p orbital along the axis of Vzz holds 1.40 electrons, and the two across it 0.97 each on average. These counts move charge from anions to cations, so they compare only between sites with like neighbours, and to about 0.03 electron. In our tests such counts followed large changes of a gradient, but not always those of about 10%.", "At La and Se, a coarser mesh of k-points may change the gradient by up to a quarter, or by 0.04 × 10²¹ V/m² where it is small."]}, "run_times": {"this_property": ["r²SCAN+rVV10 single point with electric field gradients (6 atoms, 2,250 k-points): 76 s on 4 vCPUs (Intel Xeon).", "r²SCAN+rVV10 single point with electric field gradients on a coarser k-mesh as a check (6 atoms, 1,152 k-points): 9 s on 4 vCPUs (AMD EPYC).", "r²SCAN+rVV10 single point (6 atoms, 216 k-points): 11 s on 4 vCPUs (AMD EPYC).", "Together these used 6.4 vCPU-minutes."]}}